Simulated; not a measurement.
{"formula": "NaRh2GeAs", "space_group": "I4mm", "property": "optical response and colour of a metal", "method": {"name": "r²SCAN", "program": "dft", "known_error": "In our tests on 21 metals, its reflectance near 633 nm missed the measured one by 4 percentage points in the median, but by 19 to 28 in copper, TiN and AuAl₂, and in an earlier test by 38 in VN."}, "notes": ["The spectrum is that of independent particles, without local fields or spin–orbit coupling. The free electrons' damping isn't calculated, but taken as 0.1 eV. The transitions between bands are smeared by 0.1 eV, and their lifetimes, which would smooth peaks and dips, are left out.", "A reflectance is a flat surface's at normal incidence, and the colour is that of its mirror reflection in daylight. They and ε are means over polarisations. The film is free-standing and has that mean ε, and the sunlight is AM1.5G. The sphere is far smaller than the wavelength, and a value for a range is a mean over photon energy.", "The lowest plasmon is taken as the first energy at which ε₁ rises through zero with an ε₂ under 2, or under 5 if that zero is sharp. The strongest peak of energy loss can lie far higher. Over 8 eV ε₁ often grazes zero, so the plasmon can be many eV wide, and another zero could have counted. Its energy hasn't been tested against measurement."], "values": {"unscreened_plasma_energy_of_free_electrons_eV": 4.11, "least_unscreened_plasma_energy_over_polarisations_eV": 3.63, "polarisation_of_plasmon_and_onset": "along c", "lowest_plasmon_eV": 15.72, "interband_onset_eV": null, "reflectance_percent": {"450 nm": 47, "550 nm": 50, "633 nm": 49, "650 nm": 49}, "permittivity_at_633_nm": {"ε1": 8.1, "ε2": 16}, "interband_ε2": {"0.5 eV": 21, "0.75 eV": 24, "1 eV": 18, "1.25 eV": 17, "1.5 eV": 13, "2 eV": 16, "3 eV": 10, "5 eV": 5.5}, "colour_CIELAB": {"L*": 76, "a*": -2, "b*": 3, "C*": 4}, "sunlight_absorbed_by_an_opaque_piece_percent": 49, "daylight_through_a_10_nm_film_percent": 25, "width_of_hyperbolic_range_eV": 0.0, "absorption_of_a_small_sphere_in_water_um2_per_um3": {"400 to 700 nm": 18, "700 to 1350 nm": 6.9}, "mean_interband_ε2_from_800_to_2500_nm": 19}, "structure": {"cell": {"a": 4.083, "c": 10.589}, "sites": [["Na", "2a", 0, 0, 0], ["Rh", "4b", 0, 0.5, 0.2492], ["Ge", "2a", 0, 0, 0.374], ["As", "2a", 0, 0, 0.6259]], "relaxed_in": "r²SCAN", "starting_structure": "a calculated one from the Open Quantum Materials Database"}, "ground_state": {"method": "r²SCAN", "program": "dft", "energy_above_hull_meV_per_atom": 0, "magnetic_order": "none"}, "notes_on_the_results": {"notes": ["The free electrons' plasma energy is 4.11 eV (3.6 across c and 4.9 along c). The plasmon is given for light polarised along c, where the crystal conducts best. That polarisation's ε₁ first rises through zero at 2.51 eV, but with an ε₂ of 7.7 that is too damped to count as a plasmon. The lowest zero that is sharp, or has little loss, is the plasmon at 15.72 eV.", "Up to 8 eV, the mean ε₂ of the transitions between bands has local peaks of 25 at 0.7 eV and 18 at 2.2 eV. For light polarised along c, the ε₂ of the transitions between bands is already over 1 at 0.3 eV, the lowest energy that is looked at, so no onset is given. A clear window, in which it stays under 1 just above the plasmon, is looked for only where the plasmon lies under 5 eV.", "At 633 nm, by axis, ε is 14 + 19i across c and −3.7 + 9.4i along c. Depending on the polarisation, it reflects 48% across c and 51% along c, a contrast of 4 points by the unrounded values.", "The absorption of a small sphere of it in water has no strong, clear peak between 0.5 and 5 eV, but rises to 73 μm² per μm³ by 5 eV. The sphere's plasmon needs ε₁ near −3.5 and a small ε₂.", "From 3.55 eV to 5.68 eV, ε₁ is negative for one polarisation and positive for another, and that is the widest of several such stretches. But to count as hyperbolic it has to be larger in size than ε₂ in both, and no such range is 0.05 eV wide. Within that stretch it comes nearest at 3.99 eV, where ε is −5.6 + 9.7i across c and 5.4 + 9.2i along c."]}, "run_times": {"this_property": ["r²SCAN single point with independent-particle optics (5 atoms, 800 k-points, 400-point k-mesh for the optics, 74 bands, k·p interpolation between the k-points): 78 s on 4 vCPUs (Intel Xeon)."]}}